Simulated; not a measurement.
{"material": "PtS₂ on BiBrTe", "family": "stacked monolayers of unlike semiconductors", "design": {"first": "BiBrTe", "second": "PtS2"}, "what": "The band offsets of one monolayer on another. The barrier for an electron is the second sheet's conduction edge less the first's, and for a hole the first's valence edge less the second's. Where a sheet's two faces are of different elements, the one named last faces the other sheet. A polar sheet's free structure may be given either way up. No sheet's stability was tested. Structures are Cartesian, in Å.", "method": "The programs are VASP 6.6.1 (our patched build r9) and our DFT code, both without spin polarisation. Each free sheet is relaxed in r²SCAN+rVV10 in VASP, within its structure type, after a rough relaxation in PBEsol. Its band edges against the vacuum are from HSE06 in VASP, plus a shift by spin–orbit coupling. Its r²SCAN edges, which are given for comparison, are also VASP's, without the coupling. For BiBrTe, the spin–orbit shift is the difference between HSE06's bands with and without the coupling, in our DFT code. That sheet's bands are then interpolated onto a finer k-mesh, with the help of r²SCAN's bands with the coupling, also from our DFT code. The rise in the vacuum level across BiBrTe is from HSE06 in VASP, plus what the coupling adds to it in our DFT code's HSE06. For PtS₂, the spin–orbit shift is from r²SCAN in VASP. A slightly strained common cell gives the spacing, the binding and the dipole that joining makes, which is added to the offsets. The stack is relaxed in r²SCAN+rVV10 in VASP, with no dipole correction, and then in our DFT code, with a dipole correction, to forces of 0.03 eV/Å. Its binding and dipole are from single points in r²SCAN+rVV10 in our DFT code, with a dipole correction and without spin–orbit coupling. The common cell stands for a twisted or incommensurate stack, on which the spacing and binding depend. The sheets' mixing of states and screening of each other are left out, as are excitons, and an alloy is one ordered cell. The check against measurements used only VASP, with spin–orbit shifts from r²SCAN, so the steps in our DFT code are untested against measurement.", "check_against_measurements": {"summary": "No barrier for electrons was scored against a measurement in this family. Five between dichalcogenides of Mo, W or Pt were missed by 0.07 eV on average (Baranowski 2017, Li 2021, Catanzaro 2023, Zhao 2024, Zhang 2025). The one that was found for another sheet, from MoS₂ into BN, is converted from two measurements for holes that disagree (Xing 2020, Huberich 2026), and the calculation is 1.3 eV under their mean. The barrier for holes failed its check, mostly through doubtful measurements that it missed by up to 2.8 eV, as from WSe₂ into SnS₂ (Zribi 2019). It was 0.4 to 0.5 eV too small into BN from three dichalcogenides (Ulstrup 2019, Sushko 2020, Magorrian 2022), and 0.4 too large from MoSe₂ into PbI₂ (Xiao 2020). From WS₂ into GaS it is 0.97 eV, against 0.58 for stoichiometric GaS and 0.92 for a sulphur-poor film (Lu 2021). The least change below is a guess from those misses. No binding energy was checked.", "properties": {"barrier for electrons": {"bar": "unchecked", "least_change_taken_as_resolved": "0.6 eV"}}, "failed": {"barrier for holes": "an error in a change of 1.12 eV, against a bar of 0.35 and 1.07 for predicting no change, mostly through three doubtful measurements among nine"}}, "first": {"name": "BiBrTe", "formula": "BiTeBr", "structure_type": "octahedra, like CdI₂", "edges_against_the_facing_vacuum_eV": {"r2SCAN": {"valence": -5.971, "conduction": -3.974}, "HSE06": {"valence": -6.179, "conduction": -3.907}, "HSE06_with_spin_orbit_shift": {"valence": -5.849, "conduction": -4.624}}, "edges_in_this_cell's_zone": ["0.24 Å⁻¹ from Γ", "Γ"], "gap_eV": 1.226, "least_direct_gap_eV": 1.325, "vacuum_rise_from_far_to_facing_side_eV": -1.069, "before_relaxing": {"symbols": ["Br", "Bi", "Te"], "cell": [[4.0326, 0.0, 0.0], [-2.0163, 3.492334, 0.0], [0.0, 0.0, 17.483081]], "positions": [[0.0, 2.328223, 7.0], [0.0, 0.0, 8.591157], [2.0163, 1.164111, 10.483081]]}, "relaxed": {"symbols": ["Br", "Bi", "Te"], "cell": [[4.280194, 0.0, 0.0], [-2.140097, 3.706757, 0.0], [0.0, 0.0, 17.579722]], "positions": [[-0.0, 2.471171, 7.0], [-0.0, 0.0, 8.828595], [2.140097, 1.235586, 10.579722]]}}, "second": {"name": "PtS2", "formula": "PtS2", "structure_type": "octahedra, like CdI₂", "edges_against_the_facing_vacuum_eV": {"r2SCAN": {"valence": -6.638, "conduction": -4.574}, "HSE06": {"valence": -7.033, "conduction": -4.344}, "HSE06_with_spin_orbit_shift": {"valence": -6.944, "conduction": -4.323}}, "edges_in_this_cell's_zone": ["0.49 Å⁻¹ from Γ", "0.46 Å⁻¹ from Γ"], "gap_eV": 2.621, "least_direct_gap_eV": 2.742, "vacuum_rise_from_far_to_facing_side_eV": -0.0, "before_relaxing": {"symbols": ["S", "Pt", "S"], "cell": [[3.4463, 0.0, 0.0], [-1.72315, 2.984583, 0.0], [0.0, 0.0, 16.719636]], "positions": [[-0.0, 1.989722, 7.0], [0.0, 0.0, 8.359818], [1.72315, 0.994861, 9.719636]]}, "relaxed": {"symbols": ["S", "Pt", "S"], "cell": [[3.526141, 0.0, 0.0], [-1.76307, 3.053728, 0.0], [0.0, 0.0, 16.491463]], "positions": [[-0.0, 2.035818, 7.0], [-0.0, 0.0, 8.245732], [1.76307, 1.017909, 9.491463]]}}, "alignment": "type I, with both carriers lowest in BiBrTe", "barriers_from_first_into_second_eV": {"electron": 0.434, "hole": 0.961}, "stack": {"principal_strains": [[-0.0049, -0.0049], [0.005, 0.005]], "spacing_A": 3.446, "rigid_binding_meV_per_A2": 13.22, "rise_of_second_sheet_by_the_dipole_eV": 0.133, "before_relaxing": {"symbols": ["Br", "Bi", "Te", "Br", "Bi", "Te", "Br", "Bi", "Te", "Br", "Bi", "Te", "Br", "Bi", "Te", "Br", "Bi", "Te", "Br", "Bi", "Te", "Br", "Bi", "Te", "Br", "Bi", "Te", "S", "Pt", "S", "S", "Pt", "S", "S", "Pt", "S", "S", "Pt", "S", "S", "Pt", "S", "S", "Pt", "S", "S", "Pt", "S", "S", "Pt", "S", "S", "Pt", "S", "S", "Pt", "S", "S", "Pt", "S", "S", "Pt", "S", "S", "Pt", "S"], "cell": [[12.77729, 0.0, 0.0], [-6.388644, 11.065458, 0.0], [0.0, 0.0, 23.563185]], "positions": [[0.0, 2.45899, 7.0], [0.0, 0.0, 8.828595], [2.129548, 1.229496, 10.579722], [-2.129548, 6.147476, 7.0], [-2.129548, 3.688486, 8.828595], [0.0, 4.917982, 10.579722], [-4.259096, 9.835962, 7.0], [-4.259096, 7.376972, 8.828595], [-2.129547, 8.606468, 10.579722], [4.259097, 2.45899, 7.0], [4.259097, 0.0, 8.828595], [6.388645, 1.229496, 10.579722], [2.129549, 6.147476, 7.0], [2.129549, 3.688486, 8.828595], [4.259097, 4.917982, 10.579722], [1e-06, 9.835962, 7.0], [1e-06, 7.376972, 8.828595], [2.129549, 8.606468, 10.579722], [8.518194, 2.45899, 7.0], [8.518193, 0.0, 8.828595], [10.647742, 1.229496, 10.579722], [6.388646, 6.147476, 7.0], [6.388645, 3.688486, 8.828595], [8.518194, 4.917982, 10.579722], [4.259098, 9.835962, 7.0], [4.259097, 7.376972, 8.828595], [6.388646, 8.606468, 10.579722], [7.19008, 5.844594, 16.563185], [7.681514, 7.830702, 15.317453], [5.715778, 7.263243, 14.071722], [8.172948, 2.439838, 16.563185], [8.664382, 4.425945, 15.317453], [6.698646, 3.858486, 14.071722], [2.767173, 10.10054, 16.563185], [9.64725, 1.021189, 15.317453], [7.681514, 0.45373, 14.071722], [3.750041, 6.695784, 16.563185], [4.241475, 8.681891, 15.317453], [2.275738, 8.114432, 14.071722], [4.732909, 3.291027, 16.563185], [5.224343, 5.277135, 15.317453], [3.258607, 4.709675, 14.071722], [-0.672867, 10.951729, 16.563185], [6.207211, 1.872378, 15.317453], [4.241475, 1.304919, 14.071722], [0.310001, 7.546973, 16.563185], [0.801435, 9.53308, 15.317453], [-1.164301, 8.965621, 14.071722], [1.292869, 4.142216, 16.563185], [1.784303, 6.128324, 15.317453], [-0.181433, 5.560864, 14.071722], [2.275737, 0.73746, 16.563185], [2.767171, 2.723567, 15.317453], [0.801435, 2.156108, 14.071722], [-3.130038, 8.398162, 16.563185], [-2.638604, 10.384269, 15.317453], [-4.604341, 9.81681, 14.071722], [-2.14717, 4.993405, 16.563185], [-1.655736, 6.979513, 15.317453], [9.155817, 6.412053, 14.071722], [11.612988, 1.588649, 16.563185], [-0.672868, 3.574756, 15.317453], [10.138686, 3.007297, 14.071722], [6.207212, 9.249351, 16.563185], [0.31, 0.17, 15.317453], [4.73291, 10.667999, 14.071722]]}, "relaxed": {"symbols": ["Br", "Bi", "Te", "Br", "Bi", "Te", "Br", "Bi", "Te", "Br", "Bi", "Te", "Br", "Bi", "Te", "Br", "Bi", "Te", "Br", "Bi", "Te", "Br", "Bi", "Te", "Br", "Bi", "Te", "S", "Pt", "S", "S", "Pt", "S", "S", "Pt", "S", "S", "Pt", "S", "S", "Pt", "S", "S", "Pt", "S", "S", "Pt", "S", "S", "Pt", "S", "S", "Pt", "S", "S", "Pt", "S", "S", "Pt", "S", "S", "Pt", "S", "S", "Pt", "S"], "cell": [[12.77729, 0.0, 0.0], [-6.388644, 11.065458, 0.0], [0.0, 0.0, 23.583507]], "positions": [[0.049878, 2.392802, 7.047968], [0.030948, -0.060452, 8.904316], [2.170684, 1.160879, 10.66825], [-2.121698, 6.091077, 7.034885], [-2.099634, 3.614096, 8.862937], [0.042089, 4.832063, 10.618863], [-4.245208, 9.769754, 7.056758], [-4.239337, 7.30506, 8.877324], [-2.118356, 8.511624, 10.636165], [4.293757, 2.354833, 7.03651], [4.278532, -0.07189, 8.890721], [6.410965, 1.172239, 10.632414], [2.162021, 6.069463, 7.048941], [2.174753, 3.609672, 8.87927], [4.320451, 4.855894, 10.625047], [0.026536, 9.764889, 7.0423], [0.021473, 7.303189, 8.862266], [2.147143, 8.55673, 10.605285], [8.563171, 2.401899, 7.012518], [8.540602, -0.053471, 8.86047], [10.661939, 1.178219, 10.644149], [6.397359, 6.082071, 7.02563], [6.424897, 3.619899, 8.853592], [8.546669, 4.835232, 10.632099], [4.304894, 9.788247, 7.048489], [4.29807, 7.318457, 8.869457], [6.414475, 8.547324, 10.651659], [7.17401, 5.893047, 16.532553], [7.66338, 7.879823, 15.292507], [5.681069, 7.298361, 14.080471], [8.154182, 2.491042, 16.527911], [8.643219, 4.475347, 15.291142], [6.670825, 3.907839, 14.053265], [2.766733, 10.162072, 16.571433], [9.631634, 1.065985, 15.301484], [7.669737, 0.481416, 14.081307], [3.748455, 6.734655, 16.585772], [4.22678, 8.723932, 15.336551], [2.251539, 8.145532, 14.144152], [4.710906, 3.324067, 16.538426], [5.200935, 5.320003, 15.315296], [3.213005, 4.771285, 14.105573], [-0.703305, 11.016436, 16.550944], [6.186933, 1.919413, 15.293826], [4.222856, 1.358104, 14.054912], [0.278779, 7.601927, 16.60423], [0.786304, 9.582455, 15.354719], [-1.155977, 9.01255, 14.105609], [1.26407, 4.161123, 16.571787], [1.76037, 6.17302, 15.375385], [-0.196461, 5.629272, 14.124913], [2.248615, 0.778381, 16.523476], [2.739934, 2.767799, 15.304199], [0.768932, 2.217862, 14.060943], [-3.165912, 8.462717, 16.543835], [-2.658106, 10.436285, 15.296776], [-4.616417, 9.861169, 14.046075], [-2.183918, 5.03635, 16.553001], [-1.676987, 7.034094, 15.340399], [-3.625024, 6.467933, 14.067486], [11.598505, 1.626817, 16.531587], [-0.697871, 3.62185, 15.315991], [10.120252, 3.058946, 14.058786], [6.206312, 9.303024, 16.535822], [0.290821, 0.21469, 15.282984], [4.704568, 10.692786, 14.069476]]}}, "run_times": ["HSE06 bands of a free sheet in our DFT code, on 12×12 k-points (3 atoms): 24 s on 16 vCPUs (Intel Xeon).", "HSE06 bands of a free sheet with spin–orbit coupling in our DFT code, on 12×12 k-points (3 atoms): 322 s on 16 vCPUs (AMD EPYC).", "r²SCAN bands of a free sheet with spin–orbit coupling in our DFT code, on 24×24 k-points (3 atoms): 55 s on 16 vCPUs (Intel Xeon).", "relaxation in r²SCAN+rVV10, in our DFT code (66 atoms): 105 s on 16 vCPUs (AMD EPYC).", "single point in r²SCAN+rVV10, in our DFT code (66 atoms): 91 s on 16 vCPUs (Intel Xeon).", "single point in r²SCAN+rVV10, in our DFT code, 2 runs (27 to 39 atoms): 34 to 110 s each on 8 vCPUs (AMD EPYC, Intel Xeon)."]}